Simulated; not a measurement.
{"formula": "Fe6ZnGe", "space_group": "P-6m2", "property": "orbital make-up of the electronic states", "method": {"name": "r²SCAN, with Löwdin's projections of the states", "program": "our DFT code", "known_error": "In our tests on 61 crystals, our DFT code and VASP agreed within 0.05 eV on a centre and 1 point on a share nine times in ten, but another choice of orbitals often changes a share by 10 to 60% of itself, and typically moves a centre by 0.1 eV, or by 0.3 for an early metal's d and 0.7 for a metal's p."}, "notes": ["Our DFT code projects the states on free atoms' orbitals, made orthogonal by Löwdin's method, and our own script averages over energy, so counts and shares are approximate.", "A shell's centre is the mean energy of the middle 80% of its filled states, over all its element's atoms, and its marks are the means around their 10% and 90% points. Its count includes its share of the bonds, so a formally empty shell has one too.", "In our tests against measurement (in arXiv:1505.05245 and arXiv:2007.11150), r²SCAN put the d states of Zn and Cd 1.6 to 3.2 eV too high.", "Energies are from the Fermi level, and states are counted down to −12 eV, or −17 for Zn 3d, Ge 4s and Ge 4p. A shell may have gaps between its marks, so its centre is a mean and needn't be a level. Weight in a distant band can pull a mark far out, and the centre too.", "Densities of states are of both spins, and are converged to about 5%, except beside narrow peaks and in dips. Those at the Fermi level are averaged over about 0.1 eV, so beside a steep edge they take in its tail.", "The rest of the states lies in shells that aren't named, such as most elements' outer s, or in no orbital, as between the atoms. Most metals' empty p shells aren't projected on, so their neighbours' counts and shares take in part of that weight.", "The remaining notes are on the crystal's structure and ground state.", "r²SCAN puts the magnetic metals Cr, Fe and Co too low in energy beside many of their compounds, so one that has been made can seem unstable, most of all where that element is among its competing phases.", "r²SCAN can give a metal moments that are too large, or that the real one lacks, and can choose the wrong order."], "values": {"filled_shells": {"Fe 3d": {"electrons_per_atom": 6.8, "centre_eV": -2.57, "lower_mark_eV": -4.6, "upper_mark_eV": -0.8}, "Zn 3d": {"electrons_per_atom": 9.9, "centre_eV": -7.48, "lower_mark_eV": -7.6, "upper_mark_eV": -7.0}, "Ge 4s": {"electrons_per_atom": 1.5, "centre_eV": -9.82, "lower_mark_eV": -11.2, "upper_mark_eV": -4.2}, "Ge 4p": {"electrons_per_atom": 3.4, "centre_eV": -4.39, "lower_mark_eV": -7.0, "upper_mark_eV": -1.3}}, "states_at_the_fermi_level_per_eV_per_atom": 0.53, "mean_states_per_eV_per_atom_in_ranges_from_the_fermi_level": {"−1.5 to 0 eV": 0.97, "−0.3 to 0 eV": 0.75, "0 to 0.3 eV": 0.5, "0 to 1.5 eV": 0.57}, "shares_at_the_fermi_level_percent": {"Fe 3d": 73, "Ge 4p": 9, "Ge 4s": 1, "the rest": 18}, "states_at_the_fermi_level_per_eV_per_atom_of_its_element": {"Fe 3d": 0.51, "Zn 3d": 0.008, "Ge 4s": 0.037, "Ge 4p": 0.37}}, "structure": {"cell": {"a": 5.168, "c": 4.216}, "sites": [["Fe", "3j", 0.5067, 0.4933, 0], ["Fe", "3k", 0.8268, 0.1732, 0.5], ["Zn", "1a", 0, 0, 0], ["Ge", "1d", "1/3", "2/3", 0.5]], "relaxed_in": "r²SCAN", "starting_structure": "a calculated one from the Alexandria database"}, "ground_state": {"method": "r²SCAN", "program": "our DFT code", "energy_above_hull_meV_per_atom": 45, "magnetic_order": "ferromagnetic"}, "notes_on_the_results": {"notes": ["Within 1.5 eV of the Fermi level the density of states, per eV and atom and averaged over about 0.1 eV, is highest (1.54) at the lower end of that range. Within 1.5 eV of the Fermi level it is lowest (0.41) at +0.65 eV."]}, "run_times": {"this_property": ["Our DFT code, r²SCAN single point with density of states (8 atoms, 576 k-points, 3,600-point k-mesh for the density of states, spin-polarised): 50 s on 16 vCPUs (AMD EPYC)."]}}